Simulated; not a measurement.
{"material": "amorphous Al₆₀Ca₄₀ oxide", "family": "silicate glasses and oxynitrides", "design": {"base": "Al", "second": "Ca", "second_percent": 40, "third": null, "third_percent": 0, "fourth": null, "fourth_percent": 0, "nitrogen": 0}, "nominal_atomic_percent": {"Al": 26.09, "Ca": 17.39, "O": 56.52}, "method": "One cell of this glass, which learned potentials quenched from the melt and DFT then relaxed. One cell's values scatter about the glass's. Springs kept the hot anions from pairing. So fast a quench leaves more disorder than a real glass has, and the composition may really crystallise or unmix. VASP then calculated the cells in r²SCAN+rVV10 at one k-point, without spin. A cell counts as relaxed if no force is over 0.15 eV/Å. A learned potential proposes how the ions follow a strain or a field, and directions in which it slides are pinned. That can leave one cell's modulus a fifth too high. The moduli are Voigt's averages, an upper bound. Neighbours are counted within 1.32 times the cation's usual distance to its three nearest anions, and their means are over the cations. The mean bond length averages each kind of bond's median. The formation energy is from the elements' crystals and molecules, whose runs had their own cutoff and k-meshes, with no correction. The electrons' responses are plain r²SCAN's. The spectrum is of independent electrons on a finer mesh, with the empty bands raised by HSE06's shift. Tauc's line is fitted where α is 30,000 to 200,000 per cm, and no gap is given where it ends well below the cells' lowest transitions. The index is at 633 nm, from ε∞ in a finite field, with that spectrum's dispersion.", "check_against_measurements": {"summary": "Against measurements on dense films and bulk glasses of oxides and oxynitrides, this method's mean error, and its root-mean-square error in a change, were: density 1% low and 5% (45 cases); Young's modulus 18% low and 21% (29 cases); index 1% high and 3% (34 cases); dielectric constant κ 3% low and 37% (76 cases); Tauc gap 13% low and 23% (31 cases, and 1 with no value). Over amorphous materials of all sorts, they were 1% high and 2% for 50 bond lengths, and 1% high and 13% for 53 coordination numbers. No formation energy or thermal conductivity was compared.", "properties": {"density": {"bar": "met", "least_change_taken_as_resolved": "12%"}, "Young's modulus": {"bar": "missed, with an error in a change of 21% (23% among films), against a bar of 11% and 64% for predicting no change", "least_change_taken_as_resolved": "26%"}, "refractive index": {"bar": "missed, with an error in a change of 4.1% among films, against a bar of 3.5% and 19% for predicting no change", "least_change_taken_as_resolved": "7%"}, "dielectric constant κ": {"bar": "missed, with an error in a change of 37% (45% among films), against a bar of 15% and 90% for predicting no change", "least_change_taken_as_resolved": "45%"}, "Tauc gap": {"bar": "missed, with an error in a change of 23%, against a bar of 9% and 39% for predicting no change", "least_change_taken_as_resolved": "26%"}, "mean bond length": {"bar": "missed, with an error in a change of 2.7% among films, against a bar of 2% and 22% for predicting no change", "least_change_taken_as_resolved": "4%"}, "mean coordination number": {"bar": "missed, with an error in a change of 13% (15% among films), against a bar of 10% and 69% for predicting no change", "least_change_taken_as_resolved": "17%"}}}, "atoms_in_the_cell": {"Al": 26, "Ca": 17, "O": 56}, "density_g_per_cm3": 2.991, "youngs_modulus_gpa": 104.343, "mean_coordination": 4.884, "mean_bond_length_angstrom": 2.077, "formation_energy_ev_per_atom": -3.272, "static_dielectric_constant": 9.555, "refractive_index": 1.702, "tauc_gap_ev": 5.498, "bulk_modulus_gpa": 87.865, "shear_modulus_gpa": 40.068, "electronic_dielectric_constant": 2.841, "hse06_gap_between_levels_at_gamma_ev": 4.718, "failures": [], "structure_from_the_learned_potential": {"cubic_cell_side_angstrom": 10.816, "positions_angstrom": {"Al": [[10.748, 6.156, 8.527], [7.274, 2.227, 2.925], [6.258, 0.43, 6.494], [4.402, 2.391, 1.973], [3.655, 4.632, 6.378], [2.141, 8.644, 1.897], [6.769, 2.399, 0.169], [1.295, 6.358, 0.537], [1.906, 3.85, 8.8], [2.398, 7.177, 6.56], [1.803, 2.966, 4.382], [3.781, 1.439, 5.112], [4.157, 4.594, 0.227], [7.884, 2.166, 8.364], [10.161, 1.97, 2.618], [10.021, 10.665, 8.084], [0.006, 4.935, 2.803], [6.501, 6.652, 0.889], [2.478, 0.61, 2.841], [1.195, 1.742, 6.807], [5.195, 8.166, 6.802], [6.356, 3.273, 5.857], [0.639, 8.943, 10.228], [3.67, 8.981, 4.36], [6.395, 7.725, 3.88], [8.183, 10.272, 4.072]], "Ca": [[1.68, 3.117, 1.203], [3.482, 5.982, 3.044], [5.643, 10.151, 1.527], [6.78, 5.318, 8.337], [0.725, 10.112, 4.904], [8.523, 7.847, 6.621], [9.768, 7.962, 2.534], [0.469, 5.31, 5.509], [8.616, 7.817, 10.03], [9.257, 0.428, 0.103], [9.214, 2.183, 5.452], [7.904, 5.239, 3.323], [3.648, 1.413, 9.881], [2.929, 10.007, 7.751], [9.31, 4.155, 10.806], [6.44, 9.918, 9.152], [4.109, 7.77, 10.001]], "O": [[5.41, 4.582, 6.502], [7.582, 6.916, 4.814], [2.346, 8.639, 5.502], [8.684, 1.031, 3.153], [5.768, 1.463, 2.576], [2.801, 4.976, 7.835], [3.96, 4.103, 1.947], [3.774, 10.698, 4.021], [9.584, 9.309, 4.33], [7.69, 0.24, 5.54], [6.588, 1.053, 8.079], [5.387, 1.761, 5.735], [3.008, 6.067, 0.412], [3.249, 2.167, 3.516], [3.652, 7.767, 7.649], [9.005, 6.27, 8.363], [6.363, 8.274, 0.143], [10.481, 2.067, 0.939], [0.553, 3.042, 5.752], [3.658, 8.327, 2.711], [0.694, 9.997, 8.835], [3.162, 1.179, 1.293], [2.888, 5.93, 5.4], [9.337, 1.312, 8.821], [8.242, 6.263, 0.974], [9.789, 3.547, 3.265], [7.187, 3.287, 4.315], [5.549, 5.639, 10.546], [0.418, 7.133, 9.954], [6.975, 9.298, 3.221], [10.628, 0.594, 6.59], [2.851, 3.632, 10.25], [1.47, 9.996, 2.728], [5.186, 9.926, 6.805], [3.115, 3.148, 5.646], [6.481, 7.567, 7.774], [2.202, 8.807, 0.171], [1.128, 7.225, 2.081], [1.874, 2.138, 8.341], [5.084, 2.779, 0.226], [0.893, 1.582, 3.45], [8.802, 9.424, 8.32], [10.036, 9.176, 0.439], [0.298, 4.521, 9.01], [4.267, 10.114, 9.559], [2.415, 0.719, 6.036], [7.029, 0.641, 0.122], [7.803, 3.174, 6.905], [7.508, 3.304, 9.634], [0.31, 4.969, 1.073], [0.714, 6.869, 7.093], [7.679, 3.149, 1.498], [1.542, 4.435, 3.469], [5.951, 6.576, 2.583], [5.023, 8.003, 5.007], [10.051, 6.097, 3.793]]}}, "structure_relaxed_by_dft": {"cubic_cell_side_angstrom": 10.816, "positions_angstrom": {"Al": [[10.746, 6.148, 8.527], [7.269, 2.231, 2.925], [6.254, 0.428, 6.491], [4.398, 2.386, 1.978], [3.659, 4.636, 6.385], [2.14, 8.645, 1.89], [6.768, 2.403, 0.164], [1.304, 6.349, 0.53], [1.9, 3.837, 8.81], [2.39, 7.189, 6.558], [1.808, 2.973, 4.388], [3.785, 1.449, 5.11], [4.159, 4.591, 0.234], [7.886, 2.164, 8.36], [10.155, 1.976, 2.619], [10.014, 10.659, 8.074], [0.01, 4.946, 2.797], [6.498, 6.647, 0.89], [2.475, 0.607, 2.847], [1.186, 1.733, 6.815], [5.19, 8.162, 6.8], [6.361, 3.277, 5.857], [0.638, 8.933, 10.218], [3.669, 8.988, 4.359], [6.387, 7.726, 3.875], [8.177, 10.271, 4.068]], "Ca": [[1.68, 3.111, 1.225], [3.473, 5.977, 3.045], [5.654, 10.155, 1.506], [6.78, 5.324, 8.349], [0.713, 10.102, 4.904], [8.522, 7.836, 6.624], [9.771, 7.966, 2.527], [0.467, 5.312, 5.502], [8.609, 7.815, 10.032], [9.272, 0.431, 0.097], [9.224, 2.183, 5.446], [7.912, 5.249, 3.318], [3.646, 1.411, 9.888], [2.932, 10.013, 7.753], [9.324, 4.146, 10.801], [6.442, 9.92, 9.145], [4.118, 7.776, 10.008]], "O": [[5.416, 4.581, 6.516], [7.581, 6.929, 4.811], [2.346, 8.647, 5.501], [8.68, 1.037, 3.161], [5.768, 1.46, 2.575], [2.808, 4.951, 7.847], [3.962, 4.102, 1.957], [3.771, 10.705, 4.029], [9.58, 9.308, 4.32], [7.689, 0.23, 5.542], [6.582, 1.057, 8.077], [5.392, 1.765, 5.736], [3.02, 6.07, 0.415], [3.238, 2.168, 3.508], [3.648, 7.773, 7.65], [9.002, 6.27, 8.366], [6.357, 8.271, 0.144], [10.477, 2.08, 0.937], [0.559, 3.04, 5.76], [3.658, 8.334, 2.709], [0.689, 9.979, 8.816], [3.162, 1.171, 1.293], [2.889, 5.935, 5.412], [9.337, 1.307, 8.819], [8.245, 6.267, 0.977], [9.791, 3.556, 3.264], [7.182, 3.298, 4.309], [5.557, 5.629, 10.546], [0.419, 7.124, 9.953], [6.965, 9.3, 3.215], [10.618, 0.592, 6.582], [2.839, 3.629, 10.267], [1.467, 9.992, 2.732], [5.182, 9.924, 6.808], [3.132, 3.158, 5.635], [6.479, 7.571, 7.778], [2.199, 8.803, 0.163], [1.131, 7.223, 2.071], [1.871, 2.122, 8.352], [5.082, 2.779, 0.228], [0.886, 1.588, 3.451], [8.794, 9.42, 8.318], [10.036, 9.173, 0.43], [0.291, 4.513, 9.013], [4.273, 10.116, 9.567], [2.412, 0.73, 6.03], [7.041, 0.644, 0.115], [7.811, 3.164, 6.896], [7.511, 3.304, 9.63], [0.32, 4.963, 1.069], [0.713, 6.865, 7.095], [7.679, 3.145, 1.496], [1.543, 4.444, 3.474], [5.946, 6.574, 2.582], [5.021, 8.009, 5.006], [10.053, 6.112, 3.789]]}}, "run_times": ["melt and quench on the learned potential PET-MAD-S 1.6 (with VASP's single points, to correct its pressure), 6 runs (99 to 101 atoms): 5,315 to 8,053 s each on 4 vCPUs (AMD EPYC, Intel Xeon).", "r²SCAN+rVV10 relaxation in VASP, 6 runs (99 to 101 atoms): 225 to 572 s each on 16 vCPUs (AMD EPYC, Intel Xeon).", "r²SCAN response to a field in VASP, 4 runs (99 to 101 atoms): 1,117 to 1,870 s each on 16 vCPUs (AMD EPYC, Intel Xeon).", "r²SCAN+rVV10 force constants in VASP, 4 runs (99 to 101 atoms): 457 to 739 s each on 16 vCPUs (AMD EPYC).", "r²SCAN+rVV10 elastic constants in VASP, 6 runs (99 to 101 atoms): 640 to 1,029 s each on 16 vCPUs (AMD EPYC, Intel Xeon).", "HSE06 levels in VASP, 4 runs (99 to 101 atoms): 104 to 206 s each on 16 vCPUs (AMD EPYC, Intel Xeon).", "r²SCAN optical spectrum in VASP, 4 runs (99 to 101 atoms): 386 to 525 s each on 16 vCPUs (AMD EPYC, Intel Xeon)."]}